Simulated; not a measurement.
{"formula": "NaMn2Cl6", "space_group": "C2/m", "property": "relaxed structure and formation energy", "method": {"name": "r²SCAN+U (U = 1.7 eV on Mn)", "program": "dft", "known_error": "On oxides and halides with a U in our tests, it missed measured formation enthalpies by 0.03 eV per atom and volumes by 1% on average. Its competing phases and elements may have used any of our builds. Put on one zero, their energies agreed within 0.13 meV per atom in nine of ten, but about one magnetic run in fifty ended in another state."}, "notes": ["A learned potential took the relaxation's first steps, and DFT finished it. No distortion of lower symmetry was looked for, except any that an order of spins or orbitals brings, so the crystal may be unstable against one.", "The hull is built from a list of measured and predicted phases of these elements, in the same method. Most of those were relaxed by a learned potential and then loosely by DFT, which in a few left the potential's cell as it was.", "The energies of the metals with a U, and of O₂, F₂ and Cl₂, each have a shift that is fitted to measured formation enthalpies.", "A label such as Cl1 counts that element's sites, in the structure's order.", "The formation energy is relative to bcc Na, Mn's fitted energy and Cl₂'s fitted energy.", "In our tests on five chlorides and bromides, the gap in r²SCAN with a U was up to 1.5 eV too narrow.", "r²SCAN+U can choose the wrong magnetic order, or give one to a crystal that really has none."], "caution": "Some of these results are doubtful; see the notes after them.", "structure": {"cell": {"a": 6.557, "b": 10.718, "c": 6.13, "beta": 92.51}, "sites": [["Na", "2a", 0, 0, 0], ["Mn", "4h", 0, 0.3273, 0.5], ["Cl", "4i", 0.3654, 0, 0.2759], ["Cl", "8j", 0.1773, 0.1803, 0.7301]], "relaxed_in": "r²SCAN+U (U = 1.7 eV on Mn)", "before_relaxation": {"source": "a calculated one from the Alexandria database", "space_group": "P-31m", "cell": {"a": 6.387, "c": 6.229}, "sites": [["Na", "1a", 0, 0, 0], ["Mn", "2d", "1/3", "2/3", 0.5], ["Cl", "6k", 0.3678, 0, 0.2771]]}}, "values": {"formation_energy_eV_per_atom": -1.562, "energy_above_hull_meV_per_atom": 5, "band_gap_eV": 0.1, "gap_is_direct": false, "least_direct_gap_eV": 0.23, "density_g_per_cm3": 2.67, "volume_Å3_per_atom": 23.91, "magnetic_order": "ferromagnetic", "kind_of_order_is_decided_in_this_method": true, "net_moment_μB_per_formula_unit": 9.0, "dimensions_of_bonding": 3, "is_polar": false, "nearest_neighbours_Å": {"Mn–Cl": 2.38, "Na–Cl": 2.83}, "neighbours": {"Na": "6 Cl (4 at 2.83 and 2 at 2.87 Å) [NaCl₆ octahedron, angles 86 to 94°]", "Mn": "6 Cl (2 at 2.38, 2 at 2.45 and 2 at 2.60 Å) [MnCl₆ octahedron, angles 82 to 97°]", "Cl1": "2 Mn at 2.45 Å (98° apart) and 1 Na at 2.87 Å", "Cl2": "2 Mn at 2.38 and 2.60 Å and 1 Na at 2.83 Å"}, "shortest_distances_of_other_pairs_Å": {"Mn–Mn": 3.67}, "lowest_mixture_of_other_formulas": [{"formula": "Na2Mn3Cl8", "space_group": "R-3m", "share_of_atoms": 0.451, "formation_energy_eV_per_atom": -1.778, "structure_is_from": "the Materials Project"}, {"formula": "MnCl3", "space_group": "P-1", "share_of_atoms": 0.444, "formation_energy_eV_per_atom": -1.249, "structure_is_by_analogy": true}, {"formula": "Na6MnCl8", "space_group": "Fm-3m", "share_of_atoms": 0.104, "formation_energy_eV_per_atom": -2.003, "structure_is_from": "the Materials Project"}], "energy_above_that_mixture_meV_per_atom": 5}, "notes_on_the_results": {"notes": ["The crystal's relaxation began in space group P-31m with 9 atoms in the primitive cell, and didn't keep that symmetry.", "Through its 6 Cl, Na shares corners with 12 Mn. Through its 6 Cl, Mn shares edges with 3 Mn, and corners with 6 Na.", "No other structure of this formula was found to lie lower.", "Occupations of the d shells' natural orbitals, out of 1 for each spin, with U = 1.7 eV on Mn: Mn, majority 1.00 × 3, 0.99, 0.82 and minority 0.15, 0.11, 0.04, 0.03 × 2.", "The electrons with a U may settle in several states, and this is the lowest that a search found in this cell.", "The band gap is indirect, from the zone-boundary point k = (0, 0, 0.5) to a point near k = (0, 0.7, 0.49). Both edges of the gap belong to the majority spin. The least direct gap within one spin lies at the zone-boundary point k = (0.5, 0.5, 0). Here k is in the reciprocal axes of the conventional cell."]}, "run_times": {"relaxation_and_ground_state": ["The learned potential PET-OMat, first guess at the structure, which DFT may not use (9 atoms): 7 s on 4 vCPUs (AMD EPYC).", "r²SCAN+U single point, 22 runs (spin-polarised): from 9 s (9 atoms, 4×4×4 k-mesh) to 18 s (9 atoms, 4×4×4 k-mesh, light settings) on 4 vCPUs, summing to 4.7 min.", "r²SCAN+U single point, 33 runs (spin-polarised): from 4 s (18 atoms, 45 k-points, light settings) to 1.8 min (18 atoms, 256 k-points) on 16 vCPUs, summing to 9.8 min.", "r²SCAN+U search for the lowest filling of the orbitals, 3 runs (spin-polarised, light settings): from 9 s (9 atoms, 12 k-points) to 9 s (18 atoms, 9 k-points) on 4 vCPUs, summing to 27 s.", "r²SCAN+U relaxation, 11 runs (spin-polarised): from 12 s (9 atoms, 192 k-points, 6 steps) to 1.9 min (18 atoms, 256 k-points, 5 steps) on 16 vCPUs, summing to 8.2 min.", "r²SCAN+U single point with band energies, 3 runs (9 atoms, 180 k-points, spin-polarised): from 8 s (bands at 70 k-points) to 33 s (bands at 183 k-points) on 16 vCPUs, summing to 51 s.", "Together these used 5.4 vCPU-hours."]}}